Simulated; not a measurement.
{"formula": "C10H19Cl2N5O2", "space_group": "P-1", "property": "relaxed structure and formation energy", "method": {"name": "r²SCAN+rVV10", "program": "dft", "known_error": "On molecular and organic crystals with hydrogen in our tests, none with a Hubbard U, it put 14 formation energies 0.1 eV per atom below their measured enthalpies, and made volumes 5% too small, on average. Its competing phases and elements may have used any of our builds. Put on one zero, their energies agreed within 0.13 meV per atom in nine of ten, but about one magnetic run in fifty ended in another state."}, "notes": ["The hull is built from a list of measured and predicted phases of these elements, in the same method. Most of those were relaxed by a learned potential and then loosely by DFT, which in a few left the potential's cell as it was.", "The formation energy leaves out zero-point energy, which matters with so much hydrogen, and in our tests those of compounds rich in N–H bonds lay 0.06 to 0.19 eV per atom below their measured enthalpies.", "The cohesive energy is relative to free atoms, and not to free molecules.", "An organic compound can lie far above the hull and still keep, since its bonds change only over high barriers.", "The groups are judged by their atoms' distances, and leave out bonds to metals.", "A label such as C1 counts that element's sites, in the structure's order.", "The formation energy is relative to graphite, H₂ molecules, O₂ molecules, N₂ molecules and Cl₂ molecules.", "Our list of phases has no other structure of this formula, so none was compared.", "In a crystal of molecules, the gap in r²SCAN+rVV10 was typically 35 to 45% narrower than by G₀W₀ in our tests."], "values": {"formation_energy_eV_per_atom": -0.358, "energy_above_hull_meV_per_atom": 133, "cohesive_energy_eV_per_atom": 4.4, "band_gap_eV": 4.73, "gap_is_direct": false, "least_direct_gap_eV": 4.79, "density_g_per_cm3": 1.51, "volume_Å3_per_atom": 9.05, "magnetic_order": "none", "covalent_groups_of_non_metals_per_formula_unit": {"C10H19N5O2": 1}, "dimensions_of_bonding": 0, "is_polar": false, "nearest_neighbours_Å": {"H–N": 1.02, "C–H": 1.08, "C–O": 1.23, "C–C": 1.37, "H–Cl": 2.08}, "neighbours": {"C1, C5 and C7": "2 H at 1.09 to 1.10 Å (106 to 107° apart), 1 N at 1.45 to 1.47 Å and 1 C at 1.52 Å (N–C–C 110 to 111°)", "C2 and C6": "2 H at 1.09 to 1.10 Å (106 to 107° apart) and 2 C at 1.48 to 1.52 Å (C–C–C 111 to 112°)", "C3 and C4": "1 O at 1.23 to 1.24 Å, 1 N at 1.34 Å (O–C–N 120 to 124°) and 1 C at 1.51 to 1.52 Å", "C8": "2 C at 1.37 and 1.48 Å and 1 N at 1.38 Å", "C9": "1 H at 1.09 Å and 2 N at 1.33 Å (N–C–N 108°)", "C10": "1 H at 1.08 Å, 1 C at 1.37 Å and 1 N at 1.37 Å (C–C–N 107°)", "H1, H2, H3, H5, H6, H10, H13, H14, H15, H17, H18 and H19": "1 C at 1.08 to 1.10 Å", "H4, H7, H11, H12 and H16": "1 N at 1.03 to 1.04 Å, facing 1 Cl at 2.08 to 2.18 Å (N–H···Cl 152 to 172°)", "H8": "1 N at 1.02 Å, facing 1 O at 1.96 Å (N–H···O 159°)", "H9": "1 N at 1.04 Å, facing 1 O at 1.63 Å (N–H···O 159°)", "O1 and O2": "1 C at 1.23 to 1.24 Å", "N1, N2, N4 and N5": "1 H at 1.02 to 1.04 Å and 2 C at 1.33 to 1.45 Å (C–N–C 110 to 121°)", "N3": "3 H at 1.04 Å and 1 C at 1.47 Å", "Cl1": "1 H at 2.08 Å", "Cl2": "2 H at 2.16 and 2.18 Å (77° apart)"}, "lowest_mixture_of_other_formulas": [{"formula": "NH4Cl", "space_group": "P-43m", "share_of_atoms": 0.316, "formation_energy_eV_per_atom": -0.706, "structure_is_from": "the Materials Project"}, {"formula": "C", "share_of_atoms": 0.25}, {"formula": "NH3·H2O", "space_group": "Pbca", "share_of_atoms": 0.184, "formation_energy_eV_per_atom": -0.675}, {"formula": "NH4CH2O2N", "space_group": "Ibam", "share_of_atoms": 0.145, "formation_energy_eV_per_atom": -0.731, "structure_is_from": "the Materials Project"}, {"formula": "NH3", "space_group": "P2_13", "share_of_atoms": 0.105, "formation_energy_eV_per_atom": -0.365, "structure_is_from": "the Materials Project"}], "energy_above_that_mixture_meV_per_atom": 133}, "structure": {"cell": {"a": 7.191, "b": 8.35, "c": 12.768, "alpha": 81.34, "beta": 79.51, "gamma": 66.31}, "sites": [["C", "2i", 0.1921, 0.1597, 0.2277], ["C", "2i", 0.1998, 0.337, 0.2339], ["C", "2i", 0.219, 0.4283, 0.1235], ["C", "2i", 0.2092, 0.8973, 0.3446], ["C", "2i", 0.2397, 0.6828, 0.0122], ["C", "2i", 0.2609, 0.852, 0.025], ["C", "2i", 0.2519, 0.8035, 0.4541], ["C", "2i", 0.2738, 0.9565, 0.9213], ["C", "2i", 0.2809, 0.1894, 0.8138], ["C", "2i", 0.2834, 0.9229, 0.8184], ["H", "2i", 0.0493, 0.1776, 0.2], ["H", "2i", 0.0609, 0.4199, 0.2818], ["H", "2i", 0.1053, 0.7085, 0.9734], ["H", "2i", 0.095, 0.6429, 0.453], ["H", "2i", 0.1315, 0.9304, 0.08], ["H", "2i", 0.1433, 0.878, 0.5178], ["H", "2i", 0.2312, 0.1106, 0.3935], ["H", "2i", 0.2185, 0.6439, 0.1829], ["H", "2i", 0.2591, 0.1947, 0.9783], ["H", "2i", 0.2853, 0.317, 0.7842], ["H", "2i", 0.2834, 0.0949, 0.6727], ["H", "2i", 0.2707, 0.5696, 0.538], ["H", "2i", 0.29, 0.8083, 0.7855], ["H", "2i", 0.3181, 0.0852, 0.1697], ["H", "2i", 0.3297, 0.3237, 0.2729], ["H", "2i", 0.3502, 0.5535, 0.4055], ["H", "2i", 0.3716, 0.6001, 0.9604], ["H", "2i", 0.3973, 0.8205, 0.0632], ["H", "2i", 0.4052, 0.7862, 0.4673], ["O", "2i", 0.1827, 0.8261, 0.2738], ["O", "2i", 0.2325, 0.3599, 0.041], ["N", "2i", 0.2073, 0.0598, 0.3313], ["N", "2i", 0.2219, 0.5885, 0.1164], ["N", "2i", 0.2408, 0.6299, 0.4623], ["N", "2i", 0.2728, 0.1231, 0.9155], ["N", "2i", 0.2883, 0.0692, 0.7542], ["Cl", "2i", 0.2355, 0.2412, 0.5261], ["Cl", "2i", 0.3595, 0.5577, 0.6946]], "relaxed_in": "r²SCAN+rVV10", "before_relaxation": {"source": "a measured one from the Crystallography Open Database", "space_group": "P-1", "cell": {"a": 7.292, "b": 8.221, "c": 13.077, "alpha": 81.7, "beta": 77.86, "gamma": 69.54}, "sites": [["C", "2i", 0.2003, 0.1626, 0.2299], ["C", "2i", 0.2099, 0.3428, 0.2336], ["C", "2i", 0.2229, 0.4335, 0.1247], ["C", "2i", 0.2297, 0.8971, 0.3434], ["C", "2i", 0.2448, 0.6879, 0.0113], ["C", "2i", 0.2614, 0.8637, 0.0201], ["C", "2i", 0.2655, 0.8083, 0.4503], ["C", "2i", 0.2655, 0.9685, 0.9167], ["C", "2i", 0.2671, 0.2013, 0.8094], ["C", "2i", 0.2717, 0.9304, 0.8183], ["H", "2i", 0.073, 0.173, 0.2097], ["H", "2i", 0.0899, 0.4119, 0.2796], ["H", "2i", 0.1251, 0.7041, 0.9814], ["H", "2i", 0.1275, 0.639, 0.4505], ["H", "2i", 0.147, 0.9288, 0.0709], ["H", "2i", 0.166, 0.8777, 0.5054], ["H", "2i", 0.2173, 0.1161, 0.3854], ["H", "2i", 0.2289, 0.6443, 0.1701], ["H", "2i", 0.2614, 0.1961, 0.9609], ["H", "2i", 0.2668, 0.3152, 0.7829], ["H", "2i", 0.272, 0.0903, 0.6859], ["H", "2i", 0.2717, 0.5789, 0.5243], ["H", "2i", 0.2759, 0.8228, 0.7977], ["H", "2i", 0.3098, 0.0998, 0.1761], ["H", "2i", 0.3276, 0.3333, 0.2634], ["H", "2i", 0.3438, 0.5671, 0.4097], ["H", "2i", 0.3626, 0.6195, 0.9638], ["H", "2i", 0.3842, 0.8465, 0.0473], ["H", "2i", 0.3992, 0.8002, 0.4607], ["O", "2i", 0.218, 0.8174, 0.2731], ["O", "2i", 0.229, 0.3622, 0.0465], ["N", "2i", 0.2164, 0.0643, 0.3312], ["N", "2i", 0.2314, 0.5944, 0.1144], ["N", "2i", 0.2507, 0.6312, 0.4596], ["N", "2i", 0.264, 0.1387, 0.9085], ["N", "2i", 0.2705, 0.0791, 0.754], ["Cl", "2i", 0.2139, 0.2468, 0.5313], ["Cl", "2i", 0.3491, 0.5705, 0.6884]]}}, "measured": ["Measured at 110 K: a = 7.292 Å, b = 8.221 Å, c = 13.077 Å, α = 81.70°, β = 77.86° and γ = 69.54° (Selmeczi et al., Acta Crystallographica E, 2008; COD 2220126). The relaxed volume is 3.9% smaller. In the measured cell, the relaxed fractional coordinates put every atom within 0.29 Å of its measured place."], "notes_on_the_results": {"notes": ["DFT reaches this structure both by itself and after a learned potential has taken the relaxation's first steps. No distortion of lower symmetry was looked for, except any that an order of spins or orbitals brings, so the crystal may be unstable against one.", "The strongest bonds, judged by their lengths, form separate C₁₀H₁₉O₂N₅ groups and single Cl atoms, and the shortest contact between those is H–O at 1.63 Å. That joins two of one kind of part, and not parts of different kinds. Between atoms other than H it is O–N at 2.63 Å.", "No moments survive from a start with parallel spins.", "The band gap is indirect, from the zone-boundary point k = (0.5, 0.5, 0) to the zone-boundary point k = (0.5, 0, 0). The least direct gap lies at a point near k = (−0.38, 0.07, 0.23). Here k is in the reciprocal axes of the conventional cell."]}, "run_times": {"relaxation_and_ground_state": ["The learned potential PET-MAD, first guess at the structure, which DFT may not use (76 atoms): 33 s on 4 vCPUs (Intel Xeon).", "r²SCAN+rVV10 single point, 2 runs (76 atoms, 18 k-points, spin-polarised): 19 to 32 s each on 16 vCPUs (Intel Xeon).", "r²SCAN+rVV10 relaxation, 4 runs (76 atoms): from 25 s (18 k-points, 2 steps) to 1.8 min (18 k-points, 16 steps) on 16 vCPUs (Intel Xeon), summing to 3.9 min.", "r²SCAN+rVV10 single point with band energies, 3 runs (76 atoms, 18 k-points): from 26 s (bands at 15 k-points) to 55 s (bands at 96 k-points) on 16 vCPUs (Intel Xeon), summing to 2.1 min.", "Together these used 1.9 vCPU-hours."]}}